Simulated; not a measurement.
{"formula": "Rh3Zn3Sb", "space_group": "R-3m", "property": "orbital make-up of the electronic states", "method": {"name": "r²SCAN, with Löwdin's projections of the states", "program": "our DFT code", "known_error": "In our tests on 61 crystals, our DFT code and VASP agreed within 0.05 eV on a centre and 1 point on a share nine times in ten, but another choice of orbitals often changes a share by 10 to 60% of itself, and typically moves a centre by 0.1 eV, or by 0.3 for an early metal's d and 0.7 for a metal's p."}, "notes": ["Our DFT code projects the states on free atoms' orbitals, made orthogonal by Löwdin's method, and our own script averages over energy, so counts and shares are approximate.", "A shell's centre is the mean energy of the middle 80% of its filled states, over all its element's atoms, and its marks are the means around their 10% and 90% points. Its count includes its share of the bonds, so a formally empty shell has one too.", "In our tests against measurement (in arXiv:1505.05245 and arXiv:2007.11150), r²SCAN put the d states of Zn and Cd 1.6 to 3.2 eV too high.", "Energies are from the Fermi level, and states are counted down to −12 eV, or −17 for Zn 3d, Sb 5s and Sb 5p. A shell may have gaps between its marks, so its centre is a mean and needn't be a level. Weight in a distant band can pull a mark far out, and the centre too.", "Densities of states are of both spins, and are converged to about 5%, except beside narrow peaks and in dips. Those at the Fermi level are averaged over about 0.1 eV, so beside a steep edge they take in its tail.", "The rest of the states lies in shells that aren't named, such as most elements' outer s, or in no orbital, as between the atoms. Most metals' empty p shells aren't projected on, so their neighbours' counts and shares take in part of that weight.", "These states are calculated without spin–orbit coupling, which would split Sb 5p."], "structure": {"cell": {"a": 8.561, "c": 5.2}, "sites": [["Rh", "9d", 0.5, 0, 0.5], ["Zn", "9e", 0.5, 0, 0], ["Sb", "3a", 0, 0, 0]], "relaxed_in": "r²SCAN", "starting_structure": "a calculated one from the Alexandria database"}, "values": {"filled_shells": {"Rh 4d": {"electrons_per_atom": 8.7, "centre_eV": -2.87, "lower_mark_eV": -5.5, "upper_mark_eV": -1.4}, "Zn 3d": {"electrons_per_atom": 10.0, "centre_eV": -7.52, "lower_mark_eV": -7.8, "upper_mark_eV": -6.8}, "Sb 5s": {"electrons_per_atom": 1.5, "centre_eV": -11.0, "lower_mark_eV": -12.0, "upper_mark_eV": -5.3}, "Sb 5p": {"electrons_per_atom": 3.5, "centre_eV": -4.91, "lower_mark_eV": -7.6, "upper_mark_eV": -1.2}}, "states_at_the_fermi_level_per_eV_per_atom": 0.49, "mean_states_per_eV_per_atom_in_ranges_from_the_fermi_level": {"−1.5 to 0 eV": 0.4, "−0.3 to 0 eV": 0.32, "0 to 0.3 eV": 0.61, "0 to 1.5 eV": 0.42}, "shares_at_the_fermi_level_percent": {"Rh 4d": 59, "Sb 5p": 11, "Sb 5s": 2, "Zn 3d": 1, "the rest": 27}, "states_at_the_fermi_level_per_eV_per_atom_of_its_element": {"Rh 4d": 0.67, "Zn 3d": 0.007, "Sb 5s": 0.064, "Sb 5p": 0.39}}, "ground_state": {"method": "r²SCAN", "program": "our DFT code", "energy_above_hull_meV_per_atom": 70, "magnetic_order": "none"}, "notes_on_the_results": {"notes": ["Within 1.5 eV of the Fermi level the density of states, per eV and atom and averaged over about 0.1 eV, is highest (1.34) at the lower end of that range. Within 1.5 eV of the Fermi level it is lowest (0.15) at −0.60 eV."]}, "run_times": {"this_property": ["Our DFT code, r²SCAN single point with density of states (7 atoms, 8×8×8 k-mesh, 16×16×16 k-mesh for the density of states): 15 s on 16 vCPUs (AMD EPYC)."]}}